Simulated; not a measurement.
{"formula": "BaSr2Al2Sn2", "space_group": "Immm", "property": "electron–phonon coupling and superconductivity", "method": {"name": "Harmonic phonons and their coupling to the electrons by linear response in PBEsol, with spin–orbit coupling, and then the isotropic Eliashberg equations, with an assumed μ* of 0.13, the conventional value (arXiv:cond-mat/9604124), which we take at the phonons' root mean square energy", "program": "dft", "known_error": "In our tests on 11 heavy superconductors it gave 0.4 to 3.4 times the measured transition temperatures, and typically 0.8 times."}, "notes": ["The mesh of phonons stands for a supercell 13 Å wide. The electrons' smearing of 0.4 eV, with which the phonons were calculated, can hide a weak charge-density wave. For the sums over the Fermi surface, the phonons and their coupling were interpolated onto a much denser mesh.", "A transition temperature of zero means that none was found down to 0.1 K.", "It's in PBEsol since we don't run r²SCAN's linear response with spin–orbit coupling."], "caution": "Some of these results are doubtful; see the notes after them.", "structure": {"cell": {"a": 4.537, "b": 5.131, "c": 19.993}, "sites": [["Ba", "2a", 0, 0, 0], ["Sr", "4j", 0.5, 0, 0.1829], ["Al", "4i", 0, 0, 0.4357], ["Sn", "4j", 0.5, 0, 0.3578]], "relaxed_in": "r²SCAN", "starting_structure": "a calculated one from the Open Quantum Materials Database"}, "values": {"electron_phonon_coupling_lambda": 0.25, "lambda_by_the_element_that_moves": {"Ba": 0.04, "Sr": 0.08, "Al": 0.09, "Sn": 0.06}, "three_lowest_branches_share_of_lambda_percent": 10, "most_strongly_coupled_share_of_the_zone_that_gives_half_of_lambda_percent": 42, "superconducting_temperature_K": 0.0, "superconducting_temperature_at_other_mu_star_K": {"0.10": 0, "0.16": 0}, "superconducting_temperature_anisotropic_K": 0.0, "sommerfeld_coefficient_with_phonon_enhancement_mJ_per_K2_per_mol_of_formula_units": 6.1, "states_of_both_spins_at_fermi_level_per_eV_per_atom": 0.3, "plasma_energy_eV": 2.2, "root_mean_square_fermi_speed_1e6_m_per_s": 0.45, "coupling_weighted_logarithmic_mean_phonon_energy_meV": 13, "coupling_weighted_root_mean_square_phonon_energy_meV": 16, "lambda_times_mean_square_phonon_energy_meV2": 67, "phonon_energy_below_which_half_of_lambda_lies_meV": 13, "highest_phonon_energy_meV": 45}, "ground_state": {"method": "r²SCAN", "program": "dft", "energy_above_hull_meV_per_atom": 0, "magnetic_order": "none"}, "notes_on_the_results": {"notes": ["The values aren't for the structure given, but for the one to which it relaxes again in PBEsol without spin–orbit coupling, where its volume is 3.7% smaller.", "With an eighth of the points on the mesh for the Fermi surface, λ comes out within 1%. The full mesh's density of states is within 3% of the converged one. The phonons' own mesh wasn't refined. The phonons were calculated directly at none of the wavevectors that would double the primitive cell, so an instability there could be missed."]}, "run_times": {"this_property": ["PBEsol single point, 2 runs (7 atoms): 8 s (48 k-points) and 21 s (384 k-points) on 4 vCPUs (Intel Xeon).", "PBEsol relaxation (7 atoms, 160 k-points, 8 steps): 31 s on 4 vCPUs (Intel Xeon).", "PBEsol+SOC DFPT electron–phonon coupling with its ground state, Boltzmann resistivity and Eliashberg equations (7 atoms, 72 k-points, 9-point q-mesh, 1,944-point fine k- and q-mesh): 58 min on 60 vCPUs (Intel Xeon).", "Together these used 58 vCPU-hours."]}}